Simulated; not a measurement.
{"series": "H-WSeTe (Se–W–Te from the bottom) on one layer, parallel, on a common lattice", "what_changes": "the lower layer", "about": "These values are gathered from the members' own records, and the series may have further members that aren't given here. A pair of members is compared in the methods that have both. The methods disagree on it if two put it in opposite orders, each by more than any stated margin, and it's otherwise too close to tell if one is within that margin. Signs are counted likewise. A percentage is null where the mean size is within the margin. Agreement between methods doesn't show that they're right.", "quantities": [{"quantity": "the size of the change in the potential's step between the two hollow stackings, in mV", "methods_and_checks": ["Plane-wave PAW DFT in VASP, for free-standing layers with static nuclei, each in its method's own structure. Any values in HSE06 or the RPA are instead single points on the r²SCAN+rVV10 structures. Each layer's type of structure is assumed, and it may never have been made in that form. r²SCAN+rVV10's steps are 10% off measured ones in bilayers and 20% in thicker stacks, for BN and dichalcogenides. It puts MoS₂'s above those of WS₂, MoSe₂ and WSe₂, where the one study of all four puts it lowest. Barriers, binding energies and gaps weren't checked against measurements, and the one wall's width that was is 51% too large. "], "members": [{"member": "H-WSeTe (Se–W–Te from the bottom)", "r²SCAN+rVV10": 96.7, "LDA": 133.2, "HSE06-D3(BJ)": 92.8}, {"member": "H-WSeTe (Te–W–Se from the bottom)", "r²SCAN+rVV10": 129.7, "LDA": 184.3, "HSE06-D3(BJ)": 123.3}], "agreement": {"margin": 1.0, "all methods": {"on_each_member's_sign": {"agree": 2, "disagree": 0}, "on_each_pair's_order": {"agree": 1, "disagree": 0}}, "LDA against r²SCAN+rVV10": {"on_each_member's_sign": {"agree": 2, "disagree": 0}, "on_each_pair's_order": {"agree": 1, "disagree": 0}, "mean_difference": 45.6, "mean_absolute_difference_as_percent_of_the_mean_size": 40.2, "mean_absolute_difference_in_changes_between_members_as_percent_of_their_mean_size": 54.8}, "HSE06-D3(BJ) against r²SCAN+rVV10": {"on_each_member's_sign": {"agree": 2, "disagree": 0}, "on_each_pair's_order": {"agree": 1, "disagree": 0}, "mean_difference": -5.15, "mean_absolute_difference_as_percent_of_the_mean_size": 4.5, "mean_absolute_difference_in_changes_between_members_as_percent_of_their_mean_size": 7.6}}}, {"quantity": "the barrier to sliding out of the lower hollow, in meV per cell"}, {"quantity": "the binding energy, in meV/Å²"}, {"quantity": "the spacing in the lower hollow, in Å", "methods_and_checks": ["Plane-wave PAW DFT in VASP, for free-standing layers with static nuclei, each in its method's own structure. Any values in HSE06 or the RPA are instead single points on the r²SCAN+rVV10 structures. Each layer's type of structure is assumed, and it may never have been made in that form. r²SCAN+rVV10's steps are 10% off measured ones in bilayers and 20% in thicker stacks, for BN and dichalcogenides. It puts MoS₂'s above those of WS₂, MoSe₂ and WSe₂, where the one study of all four puts it lowest. Barriers, binding energies and gaps weren't checked against measurements, and the one wall's width that was is 51% too large. "], "members": [{"member": "H-WSeTe (Se–W–Te from the bottom)", "r²SCAN+rVV10": 3.402, "LDA": 3.173}, {"member": "H-WSeTe (Te–W–Se from the bottom)", "r²SCAN+rVV10": 3.197, "LDA": 2.984}], "agreement": {"margin": 0.005, "all methods": {"on_each_member's_sign": {"agree": 2, "disagree": 0}, "on_each_pair's_order": {"agree": 1, "disagree": 0}}, "LDA against r²SCAN+rVV10": {"on_each_member's_sign": {"agree": 2, "disagree": 0}, "on_each_pair's_order": {"agree": 1, "disagree": 0}, "mean_difference": -0.221, "mean_absolute_difference_as_percent_of_the_mean_size": 6.7, "mean_absolute_difference_in_changes_between_members_as_percent_of_their_mean_size": 7.8}}}, {"quantity": "the gap in the hollow that is lower in r²SCAN+rVV10, in eV", "methods_and_checks": ["Plane-wave PAW DFT in VASP, for free-standing layers with static nuclei, each in its method's own structure. Any values in HSE06 or the RPA are instead single points on the r²SCAN+rVV10 structures. Each layer's type of structure is assumed, and it may never have been made in that form. r²SCAN+rVV10's steps are 10% off measured ones in bilayers and 20% in thicker stacks, for BN and dichalcogenides. It puts MoS₂'s above those of WS₂, MoSe₂ and WSe₂, where the one study of all four puts it lowest. Barriers, binding energies and gaps weren't checked against measurements, and the one wall's width that was is 51% too large. "], "members": [{"member": "H-WSeTe (Se–W–Te from the bottom)", "r²SCAN+rVV10": 0.885, "LDA": 0.979, "HSE06": 1.165}, {"member": "H-WSeTe (Te–W–Se from the bottom)", "r²SCAN+rVV10": 0.959, "LDA": 0.682, "HSE06": 1.308}], "agreement": {"margin": 0.02, "all methods": {"on_each_member's_sign": {"agree": 2, "disagree": 0}, "on_each_pair's_order": {"agree": 0, "disagree": 1}}, "LDA against r²SCAN+rVV10": {"on_each_member's_sign": {"agree": 2, "disagree": 0}, "on_each_pair's_order": {"agree": 0, "disagree": 1}, "mean_difference": -0.0915, "mean_absolute_difference_as_percent_of_the_mean_size": 20.1, "mean_absolute_difference_in_changes_between_members_as_percent_of_their_mean_size": 501.4}, "HSE06 against r²SCAN+rVV10": {"on_each_member's_sign": {"agree": 2, "disagree": 0}, "on_each_pair's_order": {"agree": 1, "disagree": 0}, "mean_difference": 0.315, "mean_absolute_difference_as_percent_of_the_mean_size": 34.1, "mean_absolute_difference_in_changes_between_members_as_percent_of_their_mean_size": 93.2}}}]}